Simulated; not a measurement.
{"series": "Substitutes for As, and its vacancy, at the 90° Shockley partial (Ga core; double period) in GaAs", "what_changes": "the defect", "about": "These values are gathered from the members' own records, and the series may have further members that aren't given here. A pair of members is compared in the methods that have both. The methods disagree on it if two put it in opposite orders, each by more than any stated margin, and it's otherwise too close to tell if one is within that margin. Signs are counted likewise. A percentage is null where the mean size is within the margin. Agreement between methods doesn't show that they're right.", "quantities": [{"quantity": "the binding energy at the best place found, with the Fermi level at mid-gap unless a note says otherwise, in eV (positive for attraction)", "methods_and_checks": ["Plane-wave PAW DFT, on periodic arrays of dislocations 1 to 4 nm apart. r²SCAN relaxed the structures, and the other methods are single points. This kind of calculation missed its small check against measurements. In Si, r²SCAN binds neutral O 44% and neutral B 90% more strongly than measured, and neutral Au 53% more weakly, though measurements average over sites. A weaker check of sites, mostly against images of nitride alloys, passed with 9 of 10: in eight cases in GaN, AlN and diamond (four from one experiment) r²SCAN puts the solute on the observed side of the core, as its size alone would, and in GaN it picks the dislocation that gathers more Al, but not the one that gathers more Mg. Binding energies in other hosts, and the charge levels, are unchecked."], "members": [{"member": "vacancy", "note": "Its charge is +1 at the core and +1 in the perfect crystal. Its record lists doubts.", "r²SCAN": 1.6, "HSE06": 1.66, "dielectric-dependent r²SCAN hybrid": 1.67}, {"member": "C", "note": "Its charge is +1 at the core and −1 in the perfect crystal. Its record lists doubts.", "r²SCAN": 0.29, "HSE06": 0.39, "dielectric-dependent r²SCAN hybrid": 0.33}, {"member": "N", "r²SCAN": 0.59}, {"member": "O", "note": "Its charge is +1 at the core and +1 in the perfect crystal. Its record lists doubts.", "r²SCAN": 1.19, "HSE06": 1.23, "dielectric-dependent r²SCAN hybrid": 1.24}, {"member": "Si", "note": "Its charge is +1 at the core and −1 in the perfect crystal. Its record lists doubts.", "r²SCAN": 0.04, "HSE06": 0.13, "dielectric-dependent r²SCAN hybrid": 0.05}, {"member": "P", "r²SCAN": 0.1, "HSE06": 0.1, "dielectric-dependent r²SCAN hybrid": 0.1}, {"member": "S", "note": "Its charge is +1 at the core and +1 in the perfect crystal. Its record lists doubts.", "r²SCAN": 0.6}, {"member": "Ga", "note": "Its charge is 0 at the core and −1 in the perfect crystal.", "r²SCAN": 1.18, "HSE06": 1.36, "dielectric-dependent r²SCAN hybrid": 1.21}, {"member": "Ge", "note": "Its charge is +1 at the core and −1 in the perfect crystal. Its record lists doubts.", "r²SCAN": 0.15, "HSE06": 0.27, "dielectric-dependent r²SCAN hybrid": 0.16}, {"member": "Se", "note": "Its charge is +1 at the core and +1 in the perfect crystal. Its record lists doubts."}, {"member": "Sb", "r²SCAN": 0.42, "HSE06": 0.41, "dielectric-dependent r²SCAN hybrid": 0.43}, {"member": "Te", "note": "Its charge is +1 at the core and +1 in the perfect crystal. Its record lists doubts.", "r²SCAN": 0.56, "HSE06": 0.58, "dielectric-dependent r²SCAN hybrid": 0.59}, {"member": "Bi", "r²SCAN": 0.59, "HSE06": 0.58, "dielectric-dependent r²SCAN hybrid": 0.6}]}]}